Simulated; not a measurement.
{"formula": "AgIn3P2Se2", "space_group": "P-4m2", "property": "point defect", "of": {"defect": "C on P's site"}, "method": {"name": "DD-RSH-CAM supercell at one k-point, with the atoms held where r²SCAN+rVV10 left them after a search in PBEsol, and corrected for its size", "program": "VASP 6.6.1, with our DFT code for the band gap and the permittivities, and pydefect 0.10.1 for the correction", "known_error": "Four deep acceptors' levels were 0.4 to 1.2 eV deeper than measured."}, "notes": ["Those differ slightly, which adds to the error of any difference between the runs, and can by itself fail a check.", "Charges from +1 to −1 were calculated, in a supercell of 64 atoms whose images lie 11.8 Å apart. There, at one mean-value k-point, away from Γ, VASP relaxed eight defect structures with PBEsol, and then, with r²SCAN+rVV10, the best at each charge that the defect held. A relaxation stops, often at its first step in the second functional, once it is predicted to gain under 4 meV more in the first or 8 meV in the second, and that gain is counted. One that runs out of steps may have up to 50 meV left. The size correction (after Kumagai and Oba) uses a static permittivity of 10.3 to 11.2 by axis, from our DFT code's perturbation theory with r²SCAN. That functional gives this crystal a direct gap of only 0.47 eV, so the permittivity is a rough one, from a coarse k-mesh that avoids the points of high symmetry.", "Only the nearest neighbours are listed, so longer bonds may be left out.", "A shallow level's depth isn't the hybrid's own, since the model takes its mass and permittivity from the study in r²SCAN.", "The remaining notes are on the crystal's structure and ground state.", "r²SCAN+rVV10 puts Cu's and Ag's filled d levels too high, so such a compound's gap is typically 0.6 to 1.1 eV too narrow, and can close."], "caution": "Some of these results are doubtful; see the notes after them.", "values": {"host_band_gap_eV": 1.15, "stable_charges": [0, -1], "transition_levels": [{"charges": "0/-1", "above_valence_band_eV": 0.07, "below_conduction_band_eV": 1.09, "kind": "shallow acceptor"}]}, "structure": {"cell": {"a": 4.175, "c": 12.172}, "sites": [["Ag", "1a", 0, 0, 0], ["In", "1d", 0, 0, 0.5], ["In", "2f", 0.5, 0.5, 0.2597], ["P", "2g", 0, 0.5, 0.3795], ["Se", "2g", 0, 0.5, 0.8686]], "relaxed_in": "r²SCAN+rVV10", "starting_structure": "a calculated one, made by putting other elements into a structure from the Materials Project or the Crystallography Open Database and relaxing it with the learned potential PET-OMat"}, "ground_state": {"method": "r²SCAN+rVV10", "program": "our DFT code", "energy_above_hull_meV_per_atom": 12, "magnetic_order": "none"}, "notes_on_the_results": {"notes": ["VASP then ran DD-RSH-CAM on two of the defect's structures and on the perfect cell, with the atoms held. Those are the states that were stable in r²SCAN or might become so, and the hybrid hasn't tested any other charge. The valence-band top is the perfect cell's highest level, moved by r²SCAN's step from its k-point to the true top, and the gap of 1.2 eV is DD-RSH-CAM's by our DFT code. DD-RSH-CAM's share of exact exchange falls from 100% at short range to 11% at long range, which is the inverse of the crystal's electronic permittivity, and is half way between at 0.4 Å.", "As the Fermi level rises through the gap, the defect's charge goes from 0 to −1. (0/−1) is shallow: no deeper state of its hole was found, and a hydrogen-like model with a calculated band mass of 0.57 free-electron masses binds it by roughly 0.065 eV. No positive state was found to be stable in the gap.", "Counting from the valence-band top, the study from r²SCAN+rVV10's energies, in HSE06's gap of 0.9 eV, has (0/−1) shallow, about 0.065 eV from the valence-band top by a hydrogen-like model.", "At a charge of −1, it has 4 In at 2.22 Å, where P had 4 In at 2.55 Å.", "In DD-RSH-CAM some of the charge is in a band at a charge of 0, so that state is left out.", "These further numbers aren't settled. A state at a charge of 0 isn't counted, since some of the charge is in a band. If it is counted, then by DD-RSH-CAM's own states, at 0 and −1, (0/−1) lies 0.17 eV above the valence-band top. The energy of so spread a hole depends on the cell. At its one k-point, the perfect crystal's highest filled level lies 0.09 eV below the valence-band top, and the hole gains up to 0.17 eV by exchange with itself."]}, "run_times": {"this_property": ["Our DFT code, r²SCAN DFPT permittivity and Born charges with their ground state (8 atoms, 243 k-points, further k-points of its own for the field's response): 40 s on 16 vCPUs (AMD EPYC).", "Our DFT code, RPA@r²SCAN dielectric matrix at one q-point with its ground state (8 atoms, 4 k-points, 885 empty bands, 150 eV screening cutoff): 20 s on 16 vCPUs (AMD EPYC).", "Our DFT code, DD-RSH-CAM single point (8 atoms, 147 k-points): 75 s on 16 vCPUs (AMD EPYC).", "Our DFT code, r²SCAN single point, 2 runs (8 atoms): 8 s (50 k-points) and 14 s (243 k-points) on 4 vCPUs (AMD EPYC).", "Our DFT code, r²SCAN single point with band energies, 2 runs (8 atoms, 128 k-points): 12 s (bands at 3 k-points) and 20 s (bands at 78 k-points) on 4 vCPUs (AMD EPYC).", "Our DFT code, HSE06 single point, 2 runs (8 atoms, 147 k-points): 49 to 68 s each on 16 vCPUs (AMD EPYC).", "Our DFT code, r²SCAN single point with band energies (8 atoms, 147 k-points, bands at 4 k-points): 12 s on 4 vCPUs (AMD EPYC).", "Our DFT code, r²SCAN DFPT permittivity and Born charges with their ground state (8 atoms, 36 k-points): 3.8 min on 4 vCPUs (AMD EPYC).", "Our DFT code, r²SCAN DFPT Γ-point phonons with their ground state (8 atoms, 36 k-points): 12 min on 4 vCPUs (AMD EPYC).", "pydefect, finite-size charge corrections, 8 runs: 2 to 3 s each on 4 vCPUs (AMD EPYC), summing to 20 s.", "Its runs, timed or not, include those on the perfect crystal, and the semilocal search for the defect's structures."]}}